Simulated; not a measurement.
{"formula": "HgCdTe2", "space_group": "P3m1", "property": "Raman spectrum", "method": {"name": "harmonic modes at Γ, from force constants by displacements in r²SCAN+rVV10, and Born charges and Raman tensors by perturbation theory in r²SCAN, with Placzek's formula for a powder's areas at 532 nm and 300 K, off resonance", "program": "The DFT code, with our own scripts for the modes, their symmetries and their areas", "known_error": "In our tests on 40 insulators, half of 110 measured Raman lines were met within 1.4%, and nine in ten within 7%."}, "notes": ["Strongest means of largest area. Widths aren't calculated, and a narrow line may stand taller.", "Only a few kinds of bond are examined in naming a mode's motion, so it may also stretch others.", "Stability away from Γ wasn't calculated.", "The remaining notes are on the crystal's structure and ground state.", "With spin–orbit coupling a gap in r²SCAN+rVV10 is usually too narrow, so it needn't be nearer the real one than the gap without."], "caution": "Some of these results are doubtful; see the notes after them.", "values": {"lines_allowed_by_symmetry": 6, "strongest_line_cm-1": null, "strongest_line_percent_of_area": null, "strongest_line_efficiency_1e-9_per_cm_per_sr": null, "total_efficiency_1e-9_per_cm_per_sr": null, "lines": [{"frequency_cm-1": 20, "symmetry": "E", "area_percent_of_strongest": null, "kinetic_energy_and_motion": "Te 39%, Hg 32%, Cd 29%"}, {"frequency_cm-1": 89, "symmetry": "A1", "area_percent_of_strongest": null, "kinetic_energy_and_motion": "Hg 54%, Te 24%, Cd 22%"}, {"frequency_cm-1": 113, "symmetry": "E", "area_percent_of_strongest": null, "kinetic_energy_and_motion": "Te 67%, Hg 33%; stretches Hg–Te"}, {"frequency_cm-1": 125, "symmetry": "A1", "area_percent_of_strongest": null, "kinetic_energy_and_motion": "Te 62%, Cd 29%; stretches Hg–Te and Cd–Te"}, {"frequency_cm-1": 144, "symmetry": "E", "area_percent_of_strongest": null, "kinetic_energy_and_motion": "Cd 50%, Te 50%; stretches Cd–Te"}, {"frequency_cm-1": 144, "symmetry": "A1", "area_percent_of_strongest": null, "kinetic_energy_and_motion": "Te 69%, Cd 29%; stretches Cd–Te"}], "optical_modes_by_where_symmetry_allows_them": {"Raman and infrared": "3A1 + 3E"}, "mean_electronic_permittivity": null}, "structure": {"cell": {"a": 4.606, "c": 7.556}, "sites": [["Hg", "1a", 0, 0, 0], ["Cd", "1b", "1/3", "2/3", 0.4985], ["Te", "1a", 0, 0, 0.3747], ["Te", "1b", "1/3", "2/3", 0.8731]], "relaxed_in": "r²SCAN+rVV10", "starting_structure": "a calculated one from the Open Quantum Materials Database"}, "ground_state": {"method": "r²SCAN+rVV10", "program": "dft", "energy_above_hull_meV_per_atom": 9, "magnetic_order": "none"}, "notes_on_the_results": {"notes": ["In r²SCAN+rVV10 the crystal has almost no gap, so any laser would be in resonance.", "In r²SCAN+rVV10 the least direct gap is only 0.21 eV, under our limit of 0.3 eV, below which the response to a field may not be converged.", "In r²SCAN+rVV10 the least direct gap is only 0.21 eV, under our limit of 0.7 eV, below which a response of third order depends strongly on the gap, and may not be converged. So the lines' areas, the permittivity and any longitudinal frequency are unsettled, and nothing that rests on them counts as a value.", "Its lines under 50 cm⁻¹ aren't counted among the strongest, in the shares or in the efficiencies. They lie close to the laser's own line, and their areas go nearly as the inverse square of an unsure frequency. As calculated, and in percent of the strongest line above 50 cm⁻¹, the area is 96 at 20 cm⁻¹.", "By the unsettled areas, the line of largest area above 50 cm⁻¹, at 89 cm⁻¹ and of symmetry A1, has an efficiency of 8220 × 10⁻⁹ per cm and steradian, and 71% of the area of all the transverse lines above 50 cm⁻¹. Together, they have 11532 × 10⁻⁹ per cm and steradian.", "In the vibration at 89 cm⁻¹, with the largest move of an atom taken as 0.1 Å, the first-order changes of length include 0.00 to +0.03 Å for Cd–Te (2.82 to 2.83 Å long) and −0.06 to +0.10 Å for Hg–Te (2.83 Å long).", "With a least direct gap of only 0.21 eV in r²SCAN+rVV10, the Raman strengths are rough, and in our test a gap of 1.2 eV gave ZnO the wrong strongest line. They grow fast as a gap narrows, so any error in the gap shows in them, and a laser of 2.33 eV that is near the real gap, or above it, gives other strengths, by resonance.", "Polar modes are given at their transverse frequencies, with only the Raman area that is scattered within about 15 cm⁻¹ of those. Their longitudinal and oblique waves scatter at other frequencies, up to 155 cm⁻¹, and are left out of the lines, the total and the shares.", "Spin–orbit coupling, which this spectrum leaves out, closes the crystal's calculated gap, and if it closes the real one these values don't hold.", "The remaining notes are on the crystal's structure and ground state.", "In r²SCAN+rVV10, a gap as narrow as this crystal's is often half the real one, or less."]}, "run_times": {"this_property": ["r²SCAN+rVV10 finite-difference Γ-point phonons with their ground state, 2 runs (4 atoms): 25 s (320 k-points) and 95 s (1,352 k-points) on 16 vCPUs (AMD EPYC).", "r²SCAN DFPT permittivity and Born charges with their ground state (4 atoms, 320 k-points, 1,183-point k-mesh for the density and further k-points of its own for the field's response): 22 s on 16 vCPUs (AMD EPYC).", "r²SCAN DFPT Raman tensors and χ⁽²⁾ with their ground state (4 atoms, 75 k-points, 600-point k-mesh for the density and further k-points of its own for the field's response): 7.5 min on 16 vCPUs (AMD EPYC).", "Together these used 2.6 vCPU-hours."]}}